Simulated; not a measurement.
{"formula": "C6H6ClO2PSn", "space_group": "P-1", "property": "Mössbauer parameters", "of": {"nucleus": "119Sn"}, "method": {"name": "r²SCAN+rVV10", "program": "dft", "known_error": "In our tests its isomer shifts missed 27 measured ones by 0.12 mm/s on average, and its splittings were typically a quarter off, and too large for tin(II)."}, "notes": ["The parameters are for atoms at rest. Velocities are for the γ ray of 23.87 keV. The splitting has the sign of eQVzz, for the excited level's tabulated quadrupole moment Q of −132 mb (Stone, IAEA, INDC(NDS)-0833, 2021).", "The isomer shift is against CaSnO₃ or SnO₂, from the density at the nucleus by a straight line that is fitted to the measured shifts of 27 sites. How well it ranks similar crystals hasn't been tested.", "Spin–orbit coupling is left out, which can move the gradients at and beside Sn. In our tests it moved some heavy elements' by next to nothing, and Bi's in Bi₂Se₃ by over half.", "The remaining notes are on the crystal's structure and ground state.", "The gap in r²SCAN+rVV10 is typically 20 to 30% too narrow, by our tests."], "structure": {"cell": {"a": 5.451, "b": 8.597, "c": 9.201, "alpha": 102.98, "beta": 95.19, "gamma": 99.39}, "sites": [["Sn", "2i", 0.2194, 0.3175, 0.078], ["H", "2i", 0.1009, 0.6379, 0.5839], ["H", "2i", 0.0899, -0.0146, 0.3751], ["H", "2i", 0.2019, 0.237, 0.5821], ["H", "2i", 0.2085, 0.8927, 0.7873], ["H", "2i", 0.3285, 0.7182, 0.1994], ["H", "2i", 0.398, 0.5753, 0.3992], ["C", "2i", 0.2683, 0.0671, 0.3855], ["C", "2i", 0.2767, 0.7211, 0.5916], ["C", "2i", 0.3356, 0.8632, 0.7056], ["C", "2i", 0.3296, 0.208, 0.5006], ["C", "2i", 0.4361, 0.0311, 0.2823], ["C", "2i", 0.4434, 0.686, 0.4884], ["P", "2i", 0.3542, 0.851, 0.1326], ["O", "2i", 0.0989, 0.8519, 0.0512], ["O", "2i", 0.4289, 0.1552, 0.9597], ["Cl", "2i", 0.2219, 0.4619, 0.8646]], "relaxed_in": "r²SCAN+rVV10", "starting_structure": "a measured one from the Crystallography Open Database"}, "values": {"sites": {"Sn": {"isomer_shift_mm_per_s": 3.3, "quadrupole_splitting_mm_per_s": 1.86, "Vzz_1e21_V_per_m2": -22.3, "asymmetry": 0.18, "Vzz_axis": "at 53° to its shortest bond (to O)"}}}, "ground_state": {"method": "r²SCAN+rVV10", "program": "dft", "energy_above_hull_meV_per_atom": 126, "magnetic_order": "none"}, "notes_on_the_results": {"notes": ["By Löwdin's projections, Sn's valence shell holds 1.78 s and 1.37 p electrons, of which the p orbital along the axis of Vzz holds 0.63 electrons, and the two across it 0.37 each on average. These counts move charge from anions to cations, so they compare only between sites with like neighbours, and to about 0.03 electron. In our tests such counts followed large changes of a gradient, but not always those of about 10%. In a few test crystals an s electron was worth about +3.6 mm/s of shift, and a p electron −0.4.", "The remaining notes are on the crystal's structure and ground state.", "Its volume ends 5% smaller than in the measured structure from which it began. The calculation leaves out thermal and zero-point expansion."]}, "run_times": {"this_property": ["r²SCAN+rVV10 single point with electric field gradients (34 atoms, 96 k-points): 16 s on 16 vCPUs (AMD EPYC).", "r²SCAN+rVV10 single point (34 atoms, 96 k-points): 26 s on 16 vCPUs (AMD EPYC).", "Together these used 11 vCPU-minutes."]}}